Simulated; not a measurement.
{"formula": "YFeNi4", "space_group": "Cmmm", "property": "surface energy and work function", "of": {"face": "(0 1 0)", "terminations": ["Ni, with 2 Ni at 0.71 Å beneath it as cut", "YFe, with Ni at 1.37 Å beneath it as cut"]}, "method": {"name": "r²SCAN on a slab", "program": "dft", "known_error": "In our r²SCAN tests on four faces of Fe and Ni, work functions were 0.25 to 1.0 eV too low, and Fe's mean surface energy matched measurement; other magnets' are untested."}, "notes": ["The slab was started in the crystal's magnetic order, and no other was tried at the face.", "The surface stress is rough: in our test on one face of a metal, it went from 0.8 to 1.9 N/m with the mesh and the thickness.", "The moments are sizes, for each element's outermost atoms, however deep those lie. Each is within a sphere whose radius is about 0.4 of its atom's shortest bond, so a change in that bond at the face changes the value by that alone.", "The cut breaks 35.5 Y–Ni (2.78 to 3.12 Å), 20.3 Fe–Ni (2.40 to 2.42 Å) and 5.1 Ni–Ni (2.73 Å) bonds per nm², for the two new faces together.", "The slab's two sides differ, so its energy and stress are their means, and any pair of numbers is in the order of the terminations.", "The slab is bare and stoichiometric. A learned potential (PET-OMat) chose its cut and starting positions, from which r²SCAN relaxed it, with its middle held. A reconstruction may have been missed, and no other thickness was tried.", "The remaining notes are on the crystal's structure and ground state.", "r²SCAN can give a metal moments that are too large, or that the real one lacks, and can choose the wrong order."], "caution": "The crystal's structure or ground state is in some doubt; see the notes after the results.", "values": {"mean_surface_energy_J_per_m2": 2.09, "work_function_eV": [4.83, 3.5], "mean_tensile_surface_stress_averaged_over_directions_N_per_m": 1.1, "outer_atoms_move_out_from_slab_middle_A": [{"Ni": -0.23}, {"Y": -0.11, "Fe": -0.06}], "moment_within_spheres_of_topmost_atoms_μB": [{"Ni": 0.63, "Fe": 3.05}, {"Ni": 0.53, "Fe": 3.0}], "their_moment_within_spheres_in_the_crystal_μB": [{"Ni": 0.49, "Fe": 2.97}, {"Ni": 0.49, "Fe": 2.97}]}, "structure": {"cell": {"a": 4.983, "b": 8.292, "c": 3.956}, "sites": [["Y", "2a", 0, 0, 0], ["Fe", "2c", 0.5, 0, 0.5], ["Ni", "4f", 0.25, 0.25, 0.5], ["Ni", "4i", 0, 0.3352, 0]], "relaxed_in": "r²SCAN", "starting_structure": "a guess, made by putting other elements into another crystal's structure, and relaxing or resizing it with learned potentials", "slab": {"atoms": 18, "thickness_A": 12.4, "surface_cell": {"a": 3.96, "b": 4.98, "gamma": 90.0}}}, "ground_state": {"method": "r²SCAN", "program": "dft", "energy_above_hull_meV_per_atom": 0, "magnetic_order": "ferromagnetic"}, "notes_on_the_results": {"notes": ["The remaining notes are on the crystal's structure and ground state.", "Learned potentials relaxed some other structures of this formula and put them higher, and DFT didn't calculate them, so one may still be lower."]}, "run_times": {"this_property": ["The learned potential PET-OMat, first guess at the structure, which DFT may not use (6 atoms): 7 s on 4 vCPUs (AMD EPYC).", "The learned potential PET-OMat, screening and relaxations of candidate slabs, 3 runs (at most 96 atoms): from 35 s (1 face) to 2.4 min (12 faces) on 16 vCPUs (AMD EPYC), summing to 4.0 min.", "r²SCAN relaxation in a fixed cell, 3 runs (18 atoms, spin-polarised, cell with vacuum): from 57 s (80 k-points, 4 steps) to 2.5 min (80 k-points, 5 steps) on 16 vCPUs, summing to 4.6 min.", "r²SCAN single point, 6 runs (spin-polarised): from 15 s (6 atoms, 2,448 k-points) to 84 s (18 atoms, 168 k-points, cell with vacuum) on 16 vCPUs (AMD EPYC), summing to 4.0 min.", "Together these used 3.4 vCPU-hours.", "These runs were for 3 cuts of its faces together."]}}